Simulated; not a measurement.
{"formula": "Ba2Cu3InGe4", "space_group": "P-4m2", "property": "relaxed structure and formation energy", "method": {"name": "r²SCAN", "program": "dft", "known_error": "On alloys and other crystals with few anions or none in our tests, it missed measured formation enthalpies by 0.05 eV per atom and volumes by 1.5% on average. Its competing phases and elements may have used any of our builds. Put on one zero, their energies agreed within 0.13 meV per atom in nine of ten, but about one magnetic run in fifty ended in another state."}, "notes": ["The hull is built from a list of measured and predicted phases of these elements, in the same method. Most of those were relaxed by a learned potential and then loosely by DFT, which in a few left the potential's cell as it was.", "In our tests the cohesive energies of 22 transition metals missed by 0.4 eV per atom on average, and a compound carries its elements' errors in proportion.", "The states at the Fermi level are averaged over about 0.1 eV.", "A label such as Cu1 counts that element's sites, in the structure's order.", "The formation energy is relative to bcc Ba, fcc Cu, tetragonal In and diamond Ge.", "Our list of phases has no other structure of this formula, so none was compared."], "values": {"formation_energy_eV_per_atom": -0.346, "energy_above_hull_meV_per_atom": 58, "cohesive_energy_eV_per_atom": 3.71, "band_gap_eV": 0.0, "states_at_fermi_level_per_eV_per_atom": 0.34, "unenhanced_sommerfeld_coefficient_mJ_per_K2_per_mol_of_atoms": 0.81, "density_g_per_cm3": 6.81, "volume_Å3_per_atom": 21.23, "magnetic_order": "none", "dimensions_of_bonding": 3, "is_polar": false, "nearest_neighbours_Å": {"Cu–Ge": 2.54, "In–Ge": 2.72, "Ba–Ge": 3.36}, "neighbours": {"Ba": "8 Ge (4 at 3.36 and 4 at 3.42 Å), 6 Cu (4 at 3.40 and 2 at 3.59 Å) and 2 In at 3.59 Å", "Cu1": "4 Ge at 2.72 Å, 4 In at 3.12 Å and 4 Ba at 3.59 Å", "Cu2": "5 Ge (4 at 2.54 and 1 at 2.59 Å) and 4 Ba at 3.40 Å", "In": "4 Ge at 2.72 Å, 4 Cu at 3.12 Å and 4 Ba at 3.59 Å", "Ge1 and Ge2": "4 Cu at 2.54 Å, 4 Ge at 3.12 Å and 4 Ba at 3.42 Å", "Ge3": "3 Cu (1 at 2.59 and 2 at 2.72 Å), 2 In at 2.72 Å and 4 Ba at 3.36 Å"}, "lowest_mixture_of_other_formulas": [{"formula": "BaGe2", "space_group": "Pnma", "share_of_atoms": 0.45, "formation_energy_eV_per_atom": -0.631, "structure_is_from": "the Materials Project"}, {"formula": "BaCu9Ge4", "space_group": "I4/mcm", "share_of_atoms": 0.35, "formation_energy_eV_per_atom": -0.159, "structure_is_from": "the Materials Project"}, {"formula": "BaIn4", "space_group": "I4/mmm", "share_of_atoms": 0.125, "formation_energy_eV_per_atom": -0.513, "structure_is_from": "the Materials Project"}, {"formula": "Cu", "share_of_atoms": 0.075}], "energy_above_that_mixture_meV_per_atom": 58}, "structure": {"cell": {"a": 4.416, "c": 10.884}, "sites": [["Ba", "2g", 0, 0.5, 0.2606], ["Cu", "1a", 0, 0, 0], ["Cu", "2g", 0, 0.5, 0.6161], ["In", "1b", 0.5, 0.5, 0], ["Ge", "1c", 0.5, 0.5, 0.5], ["Ge", "1d", 0, 0, 0.5], ["Ge", "2g", 0, 0.5, 0.8545]], "relaxed_in": "r²SCAN", "before_relaxation": {"source": "a guess, made by putting other elements into a known structure and scaling its cell", "space_group": "P-4m2", "cell": {"a": 4.304, "c": 11.579}, "sites": [["Ba", "2g", 0, 0.5, 0.2532], ["Cu", "1a", 0, 0, 0], ["Cu", "2g", 0, 0.5, 0.6366], ["In", "1b", 0.5, 0.5, 0], ["Ge", "1c", 0.5, 0.5, 0.5], ["Ge", "1d", 0, 0, 0.5], ["Ge", "2g", 0, 0.5, 0.8572]]}}, "notes_on_the_results": {"notes": ["DFT reaches this structure both by itself and after a learned potential has taken the relaxation's first steps. No distortion of lower symmetry was looked for, except any that an order of spins or orbitals brings, so the crystal may be unstable against one.", "No lower state came from starting with parallel spins."]}, "run_times": {"relaxation_and_ground_state": ["The learned potential PET-MAD, first guess at the structure, which DFT may not use (10 atoms): 10 s on 4 vCPUs (Intel Xeon).", "r²SCAN single point, 6 runs (10 atoms): from 12 s (144 k-points, light settings) to 28 s (384 k-points) on 4 vCPUs (AMD EPYC), summing to 1.9 min.", "r²SCAN relaxation, 2 runs (10 atoms): 11 s (196 k-points, 6 steps) and 21 s (384 k-points, 5 steps) on 16 vCPUs (AMD EPYC).", "r²SCAN relaxation, 2 runs (10 atoms): 13 s (72 k-points, 2 steps) and 20 s (100 k-points, 6 steps) on 4 vCPUs (AMD EPYC).", "r²SCAN single point with band energies (10 atoms, 200 k-points, bands at 121 k-points): 18 s on 16 vCPUs (AMD EPYC).", "Together these used 24 vCPU-minutes."]}}